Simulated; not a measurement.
{"series": "Ga adatoms on faces of Ir", "what_changes": "the face", "about": "These values are gathered from the members' own records, and the series may have further members that aren't given here. A pair of members is compared in the methods that have both. The methods disagree on it if two put it in opposite orders, each by more than any stated margin, and it's otherwise too close to tell if one is within that margin. Signs are counted likewise. A percentage is null where the mean size is within the margin. Agreement between methods doesn't show that they're right.", "quantities": [{"quantity": "barrier for hopping, in the easiest direction, in eV", "methods_and_checks": ["Plane-wave PAW in the DFT code. Sites and paths were searched on a learned potential that was corrected to each member's first method, and were converged in every semilocal one, while any hybrid's values are single points. A barrier for hopping is the highest saddle on the lowest route that was found from the adatom's lowest site to a copy of it, less that site's energy. On flat faces, mostly of metals, r²SCAN+rVV10's barriers have a median error of 26% against 87 measurements, which misses our mark of 20%."], "members": [{"member": "Ir(100)", "r²SCAN+rVV10": 0.908, "PBEsol": 0.881, "RPBE": 0.691}, {"member": "Ir(110)", "note": "Its own record lists a doubt.", "PBEsol": 0.262, "r²SCAN+rVV10": 0.252, "RPBE": 0.188}, {"member": "Ir(111)", "r²SCAN+rVV10": 0.151, "PBEsol": 0.144, "RPBE": 0.093}], "agreement": {"margin": 0.02, "all methods": {"on_each_member's_sign": {"agree": 3, "disagree": 0}, "on_each_pair's_order": {"agree": 3, "disagree": 0}}, "PBEsol against r²SCAN+rVV10": {"on_each_member's_sign": {"agree": 3, "disagree": 0}, "on_each_pair's_order": {"agree": 3, "disagree": 0}, "mean_difference": -0.008, "mean_absolute_difference_as_percent_of_the_mean_size": 3.4, "mean_absolute_difference_in_changes_between_members_as_percent_of_their_mean_size": 4.9}, "RPBE against r²SCAN+rVV10": {"on_each_member's_sign": {"agree": 3, "disagree": 0}, "on_each_pair's_order": {"agree": 3, "disagree": 0}, "mean_difference": -0.113, "mean_absolute_difference_as_percent_of_the_mean_size": 25.9, "mean_absolute_difference_in_changes_between_members_as_percent_of_their_mean_size": 21.0}}}, {"quantity": "adsorption energy, in eV", "methods_and_checks": ["Plane-wave PAW in the DFT code. Sites and paths were searched on a learned potential that was corrected to each member's first method, and were converged in every semilocal one, while any hybrid's values are single points. An adsorption energy is from the clean slab and the free atom, and is negative where the atom binds. Against 26 measured adsorption energies of metal atoms, nearly all on metals, r²SCAN+rVV10's median error is 26% (0.53 eV; always guessing the measured median gives 15%), and it binds too strongly in 21. That misses our mark of 10%."], "members": [{"member": "Ir(100)", "r²SCAN+rVV10": -5.15, "PBEsol": -5.069, "RPBE": -4.076}, {"member": "Ir(110)", "note": "Its own record lists a doubt.", "PBEsol": -4.957, "r²SCAN+rVV10": -4.938, "RPBE": -3.919}, {"member": "Ir(111)", "r²SCAN+rVV10": -4.014, "PBEsol": -3.989, "RPBE": -3.152}], "agreement": {"margin": 0.02, "all methods": {"on_each_member's_sign": {"agree": 3, "disagree": 0}, "on_each_pair's_order": {"agree": 3, "disagree": 0}}, "PBEsol against r²SCAN+rVV10": {"on_each_member's_sign": {"agree": 3, "disagree": 0}, "on_each_pair's_order": {"agree": 3, "disagree": 0}, "mean_difference": 0.029, "mean_absolute_difference_as_percent_of_the_mean_size": 0.9, "mean_absolute_difference_in_changes_between_members_as_percent_of_their_mean_size": 8.8}, "RPBE against r²SCAN+rVV10": {"on_each_member's_sign": {"agree": 3, "disagree": 0}, "on_each_pair's_order": {"agree": 3, "disagree": 0}, "mean_difference": 0.985, "mean_absolute_difference_as_percent_of_the_mean_size": 21.0, "mean_absolute_difference_in_changes_between_members_as_percent_of_their_mean_size": 18.7}}}]}